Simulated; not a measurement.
{"formula": "LiBeP", "space_group": "P4/nmm", "property": "point defect", "of": {"defect": "O on P's site"}, "method": {"name": "HSE06 supercell at one k-point, with the atoms held where r²SCAN left them after a search in PBEsol, and corrected for its size", "program": "VASP 6.6.1, with our DFT code for the band gap and the permittivities, and pydefect 0.10.1 for the correction"}, "notes": ["Charges from +1 to −3 were calculated, in a supercell of 60 atoms whose images lie 10.1 Å apart. There, at one mean-value k-point, away from Γ, VASP relaxed 20 defect structures with PBEsol, and then, with r²SCAN, the best at each charge that the defect held. A relaxation stops, often at its first step in the second functional, once it is predicted to gain under 4 meV more in the first or 8 meV in the second, and that gain is counted. One that runs out of steps may have up to 50 meV left. The size correction (after Kumagai and Oba) uses a static permittivity of 10.9 to 16.4 by axis.", "Only the nearest neighbours are listed, so longer bonds may be left out.", "The remaining notes are on the crystal's structure and ground state.", "The gap in r²SCAN is typically 20 to 30% too narrow, by our tests."], "caution": "Some of these results are doubtful; see the notes after them.", "structure": {"origin_choice": 2, "cell": {"a": 3.608, "c": 6.003}, "sites": [["Li", "2c", 0.25, 0.25, 0.3535], ["Be", "2a", 0.75, 0.25, 0], ["P", "2c", 0.25, 0.25, 0.783]], "relaxed_in": "r²SCAN", "starting_structure": "a measured one from the Crystallography Open Database"}, "values": {"host_band_gap_eV": 1.77, "stable_charges": null, "transition_levels": [{"charges": "+1/-2", "above_valence_band_eV": null, "below_conduction_band_eV": null}]}, "ground_state": {"method": "r²SCAN", "program": "our DFT code", "energy_above_hull_meV_per_atom": 0, "magnetic_order": "none"}, "notes_on_the_results": {"notes": ["VASP then ran HSE06 on four of the defect's structures and on the perfect cell, with the atoms held. Those are the states that were stable in r²SCAN or might become so, and the hybrid hasn't tested any other charge. The valence-band top is the perfect cell's highest level, moved by r²SCAN's step from its k-point to the true top, and the gap of 1.8 eV is HSE06's by our DFT code.", "The study in r²SCAN has these doubts. At a charge of −1 the search missed a lower structure, that of the next charge, so its energy and levels aren't settled. The hybrid ran only on its structures, so a level beside a charge of −1 isn't settled here either.", "As the Fermi level rises through the gap, the defect's charge seems to go from +1 to −2. (+1/−2) isn't settled, and came out 1.56 eV above the valence-band top and 0.21 eV below the conduction-band bottom. It takes more than one electron at once (negative U), and there the charge 0 lies 0.19 eV higher by a hydrogen-like estimate and −1 lies 0.27 eV higher.", "Counting from the valence-band top, the study from r²SCAN's energies, in the same gap, has (+1/−2) at 1.55 eV. Not all of that study's levels are settled.", "At a charge of +1, it has 4 Be at 1.73 Å, where P had 4 Be at 2.23 Å and 5 Li at 2.58 to 2.68 Å (of which 5 Li are now 3.28 to 3.67 Å away), and lies 0.9 Å off the site. At a charge of −2, with one unpaired electron and 57% of the atoms' spin on three Be, it has 1 Be at 1.48 Å and 5 Li at 1.81 to 2.09 Å, where P had 4 Be at 2.23 Å and 5 Li at 2.58 to 2.68 Å (of which 3 Be are now 3.19 to 3.22 Å away), and lies 1.0 Å off the site, and one Be atom has moved 1.9 Å towards the defect's site.", "That near the conduction-band bottom, and at so high a charge, (+1/−2) may not lie in the gap at all, given the error of the correction for the cell's size."], "on_the_method": {"known_error": "Twenty donors' levels were 0.13 eV from measured ones on average, but the eight deeper than 0.1 eV were 0.3 off and the worst 1.2."}}, "run_times": {"this_property": ["Our DFT code, r²SCAN single point (6 atoms, 128 k-points): 7 s on 4 vCPUs (Intel Xeon Platinum 8259CL).", "Our DFT code, HSE06 single point with band energies (6 atoms, 128 k-points, bands at 3 k-points): 17 s on 16 vCPUs (AMD EPYC).", "Our DFT code, r²SCAN single point with band energies (6 atoms, 216 k-points, bands at 4 k-points): 5 s on 4 vCPUs (AMD EPYC).", "Our DFT code, r²SCAN DFPT Γ-point phonons, permittivity and Born charges with their ground state (6 atoms, 192 k-points, 600-point k-mesh for the density and further k-points of its own for the field's response): 35 s on 4 vCPUs (AMD EPYC).", "pydefect, finite-size charge corrections, 24 runs: 2 to 3 s each on 4 vCPUs, summing to 53 s.", "Its runs, timed or not, include those on the perfect crystal, and the semilocal search for the defect's structures."]}}